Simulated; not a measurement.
{"formula": "Ba6Zn6ZrS14", "space_group": "I4/mcm", "property": "lattice thermal conductivity", "of": {"temperature_K": 600}, "method": {"name": "the phonons' Boltzmann equation with three-phonon, four-phonon and isotope scattering, and wave-like tunnelling between branches, on forces from r²SCAN+rVV10", "program": "The DFT code, phono3py 4.13 and FourPhonon 1.3, with our own scripts for the force constants", "known_error": "In our test of r²SCAN near 300 K on 7 crystals with such strongly damped phonons, it was typically a factor of 1.4 from the measured value, and mostly too low."}, "notes": ["The crystal is taken as perfectly ordered, and any mixing of its elements on one kind of site, as in a solid solution, would usually lower the conductivity, and greatly if their masses differ widely.", "The conductivity is a mean over directions, for the perfect lattice as it is at 0 K, whether or not that survives to this temperature.", "The force constants were fitted to the forces in 26 randomly displaced supercells, with Born charges found by perturbation theory with r²SCAN.", "The strongest bonds set the cubic forces' share, which says little of a loosely held atom.", "The carriers' medians are weighted by the heat that each mode carries, and that of the free path needn't be the product of the other two. These medians follow whichever modes still carry the heat, so more scattering can raise them.", "Branches are counted from the lowest at each wavevector.", "The phonons' mesh has 90 wavevectors, and a listed mode's share of the heat is that of all its equivalent wavevectors together. The modes nearest Γ also stand for the longer waves that the mesh misses, so their shares, and those of the lowest frequencies, depend on the mesh. The four-phonon rates are sampled at random, so the lifetime and share of a mode that is scattered mostly that way can be far off.", "Tunnelling between branches is in the conductivity, and is left out of the shares of the heat and of the medians.", "An element's sites are numbered in the order in which the structure lists them.", "Wavevectors q are in the reciprocal axes of the conventional cell.", "The remaining notes are on the crystal's structure and ground state.", "The gap in r²SCAN+rVV10 is typically 20 to 30% too narrow, by our tests."], "caution": "Some of these results are doubtful; see the notes after them.", "structure": {"cell": {"a": 16.287, "c": 9.849}, "sites": [["Ba", "8h", 0.2289, 0.7289, 0], ["Ba", "16j", 0.1982, 0, 0.25], ["Zn", "8h", 0.3826, 0.8826, 0], ["Zn", "16l", 0.0891, 0.5891, 0.15], ["Zr", "4c", 0, 0, 0], ["S", "4a", 0, 0, 0.25], ["S", "4b", 0, 0.5, 0.25], ["S", "16k", 0.0157, 0.6729, 0], ["S", "16k", 0.1123, 0.1135, 0], ["S", "16l", 0.1682, 0.6682, 0.2919]], "relaxed_in": "r²SCAN+rVV10", "starting_structure": "a calculated one from the Materials Project"}, "values": {"conductivity_W_per_m_K": 0.73, "conductivity_by_axis_W_per_m_K": {"a": 0.57, "b": 0.57, "c": 1.0}, "isotopically_pure_conductivity_W_per_m_K": 0.73, "conductivity_in_100_nm_grains_W_per_m_K": 0.66, "conductivity_by_axis_within_one_100_nm_grain_W_per_m_K": {"a": 0.51, "b": 0.51, "c": 0.98}, "frequency_below_which_heat_is_carried_in_100_nm_grains_cm-1": {"50%": 40, "90%": 280}, "percent_of_heat_by_the_lowest_three_branches_in_100_nm_grains": 51, "lattice_thermal_diffusivity_mm2_per_s": 0.43, "isochoric_heat_capacity_MJ_per_m3_K": 1.68, "heat_carriers": {"median_free_path_nm": 11, "median_speed_km_per_s": 2.5, "median_lifetime_ps": 3.6, "percent_of_heat_capacity_that_carries_half_the_heat": 0.43}, "frequency_below_which_heat_is_carried_cm-1": {"50%": 36, "90%": 245}, "percent_of_heat_by_frequency_cm-1": {"0 to 50": 65, "50 to 100": 9, "100 to 150": 6, "150 to 200": 3, "200 to 250": 7, "250 to 300": 2, "300 to 350": 0, "350 to 400": 0, "400 to 450": 8}, "percent_of_heat_by_branch": {"1": 21, "2": 20, "3": 16, "4": 8, "5": 0, "6": 1, "7 to 162": 34}, "modes_that_carry_the_most_heat": [{"branch": 3, "at": "q = (1/3, 0, 0)", "equivalent_wavevectors": 4, "frequency_cm-1": 28, "speed_km_per_s": 3.9, "lifetime_ps": 11, "percent_of_heat": 10.4}, {"branch": 2, "at": "q = (1/3, 0, 0)", "equivalent_wavevectors": 4, "frequency_cm-1": 18, "speed_km_per_s": 2.6, "lifetime_ps": 13, "percent_of_heat": 5.4}, {"branch": 1, "at": "q = (1/3, 0, 1/5)", "equivalent_wavevectors": 8, "frequency_cm-1": 23, "speed_km_per_s": 2.2, "lifetime_ps": 9.6, "percent_of_heat": 4.8}, {"branch": 4, "at": "q = (1/3, 0, 1/5)", "equivalent_wavevectors": 8, "frequency_cm-1": 43, "speed_km_per_s": 3.7, "lifetime_ps": 3.1, "percent_of_heat": 4.4}, {"branch": 3, "at": "q = (0, 0, 1/5)", "equivalent_wavevectors": 2, "frequency_cm-1": 33, "speed_km_per_s": 4.6, "lifetime_ps": 6.1, "percent_of_heat": 3.8}, {"branch": 1, "at": "q = (1/3, 1/3, 0)", "equivalent_wavevectors": 4, "frequency_cm-1": 21, "speed_km_per_s": 1.9, "lifetime_ps": 19, "percent_of_heat": 3.8}, {"branch": 2, "at": "q = (1/3, 0, 1/5)", "equivalent_wavevectors": 8, "frequency_cm-1": 25, "speed_km_per_s": 2.5, "lifetime_ps": 5.2, "percent_of_heat": 3.2}, {"branch": 1, "at": "q = (1/3, 1/3, 1/5)", "equivalent_wavevectors": 8, "frequency_cm-1": 27, "speed_km_per_s": 2.0, "lifetime_ps": 7.1, "percent_of_heat": 2.7}], "heat_capacity_weighted_anharmonic_linewidth_percent_of_frequency": 7.4, "cubic_forces_at_classical_thermal_displacements_percent_of_harmonic": 28, "four_phonon_percent_of_heat_carrying_phonons_scattering": 15, "tunnelling_percent_of_conductivity": 41}, "ground_state": {"method": "r²SCAN+rVV10", "program": "dft", "energy_above_hull_meV_per_atom": 0, "magnetic_order": "none"}, "notes_on_the_results": {"notes": ["The conductivity would be 12% higher without four-phonon scattering, and 1% lower in the relaxation-time approximation.", "Our own correction for the longest sound waves, which phono3py's mesh samples poorly, gives 11% of the conductivity.", "The grains' walls are taken to scatter every phonon. The conductivity in grains includes 0.30 W/(m K) of tunnelling, which was calculated again with the walls' scattering added to the modes' widths. The values by axis within one grain include tunnelling.", "Tunnelling isn't calculated again for the mean values without four-phonon scattering and with one isotope of each element, but is held at 0.30 W/(m K).", "By the fitted force constants, the lowest optical mode at Γ is 32 cm⁻¹, moving the atoms mostly perpendicular to c, with 44% of its kinetic energy on S (23% on S5 and 19% on S3), 38% on Zn (20% on Zn1 and 18% on Zn2) and 18% on Ba (18% on Ba2); and the lowest mode of the waves that double the cell, at q = (1/2, 1/2, 0), is 28 cm⁻¹, moving the atoms mostly perpendicular to c, with 54% of its kinetic energy on Ba (40% on Ba2 and 14% on Ba1), 26% on S and 14% on Zn. Under 40 cm⁻¹ the fit can be off by tens of cm⁻¹, and can hide a weak instability. A mode can be low because its atoms are heavy, so these shares needn't show which atom is held most loosely.", "At 600 K its phonons are strongly damped. Heat then also shifts their frequencies, which is left out, and can change the value by a third or more.", "A separate calculation of its harmonic spectrum, by frozen waves, found no imaginary mode at its own wavevectors."]}, "run_times": {"this_property": ["Drawing of randomly displaced supercells: 3 s on 4 vCPUs (AMD EPYC).", "r²SCAN+rVV10 single point, 30 runs: from 29 s (216 atoms, 1 k-point) to 4.7 min (270 atoms, 2×2×2 k-mesh) on 16 vCPUs (AMD EPYC), summing to 32 min.", "r²SCAN DFPT permittivity and Born charges with their ground state (54 atoms, 3×3×3 k-mesh, further k-points of its own for the field's response): 2.0 min on 16 vCPUs (AMD EPYC).", "phono3py and FourPhonon, phonon Boltzmann transport with three-phonon scattering and randomly sampled four-phonon processes, after a fit of force constants to given forces (54 atoms, 90 three-phonon q-points): 8.4 min on 16 vCPUs (AMD EPYC).", "Together these used 11 vCPU-hours."]}}